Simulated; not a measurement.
{"formula": "Li8AuCd3", "space_group": "Cm", "property": "plasma frequency and Fermi velocity", "method": {"name": "r²SCAN", "program": "The DFT code and BoltzTraP2 26.3.1", "known_error": "In our tests on 28 metals, its plasma frequencies missed the measured ones by 13% in the median and were mostly too high, most of all in the magnets Fe and FeSn, at 1.7 and 2.6 times the measured."}, "notes": ["BoltzTraP2 interpolated the bands from 5826 irreducible k-points. The sums over the Fermi surface are at 300 K, without spin–orbit coupling. The plasma frequency is Drude's, unscreened. All electrons are taken to have one mean free path λ, which isn't calculated. Correlations that make electrons heavier are left out."], "values": {"plasma_frequency_eV": 5.71, "rms_fermi_velocity_1e5_m_per_s": 8.01, "resistivity_times_mean_free_path_1e-16_ohm_m2": 12.9, "lowest_plasma_frequency_eV": 5.3, "highest_plasma_frequency_eV": 6.28, "resistivity_times_mean_free_path_along_best_axis_1e-16_ohm_m2": 11.1, "resistivity_times_mean_free_path_along_worst_axis_1e-16_ohm_m2": 14.8}, "structure": {"cell": {"a": 8.277, "b": 8.486, "c": 6.306, "beta": 109.16}, "sites": [["Li", "2a", 0, 0, 0], ["Li", "2a", 0.1604, 0, 0.6408], ["Li", "2a", 0.4795, 0, 0.0043], ["Li", "2a", 0.6444, 0, 0.6605], ["Li", "4b", 0.0708, 0.2524, 0.3308], ["Li", "4b", 0.2419, 0.2415, 0.0119], ["Au", "2a", 0.3206, 0, 0.3211], ["Cd", "2a", 0.8189, 0, 0.3225], ["Cd", "4b", 0.4061, 0.2493, 0.6683]], "relaxed_in": "r²SCAN", "starting_structure": "a calculated one from the Alexandria database"}, "ground_state": {"method": "r²SCAN", "program": "dft", "energy_above_hull_meV_per_atom": 15, "magnetic_order": "none"}, "notes_on_the_results": {"notes": ["The plasma frequency is 6.28 eV along b, 5.52 at 13° from the normal to the bc plane and 5.30 at 13° from c, with a root mean square of 5.71. On their own k-mesh, these sums have 0.34 states per eV and atom at the Fermi level.", "The resistivity times λ is 11.1 × 10⁻¹⁶ Ω m² along b, 13.5 at 7° from the normal to the bc plane and 14.8 at 7° from c, with a harmonic mean of 12.9."]}, "run_times": {"this_property": ["r²SCAN single point with band energies, 11 runs (12 atoms, 200 k-points): from 21 s (bands at 109 k-points) to 2.1 min (bands at 1,942 k-points) on 16 vCPUs (Intel Xeon), summing to 10 min.", "BoltzTraP2, band interpolation and Boltzmann transport, 4 runs (12 atoms, 6 bands): from 7 s (109 irreducible k-points) to 23 s (2,076 irreducible k-points) on 4 vCPUs (Intel Xeon), summing to 48 s.", "BoltzTraP2, band interpolation and Boltzmann transport (12 atoms, 6 bands, 5,826 irreducible k-points): 88 s on 32 vCPUs (AMD EPYC).", "Together these used 3.5 vCPU-hours."]}}